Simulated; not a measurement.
{"formula": "Yb2IrGe2", "space_group": "C2/m", "property": "optical response and colour of a metal", "method": {"name": "r²SCAN", "program": "dft", "known_error": "In our tests on 21 metals, its reflectance near 633 nm missed the measured one by 4 percentage points in the median, but by 19 to 28 in copper, TiN and AuAl₂, and in an earlier test by 38 in VN."}, "notes": ["The spectrum is that of independent particles, without local fields or spin–orbit coupling. The free electrons' damping isn't calculated, but taken as 0.1 eV. The transitions between bands are smeared by 0.1 eV, and their lifetimes, which would smooth peaks and dips, are left out.", "A reflectance is a flat surface's at normal incidence, and the colour is that of its mirror reflection in daylight. They and ε are means over polarisations. The film is free-standing and has that mean ε, and the sunlight is AM1.5G. The sphere is far smaller than the wavelength, and a value for a range is a mean over photon energy.", "These are the figures of the magnetic order that is given, and can change much with that order. The plasma energy and colour can be far off if the moments are false. Correlation, which makes the electrons of a narrow f band heavier, is left out, so the real plasma energies are probably lower. r²SCAN misplaces the f levels of Yb, so the transitions from or to them are unreliable.", "The lowest plasmon is taken as the first energy at which ε₁ rises through zero with an ε₂ under 2, or under 5 if that zero is sharp. The strongest peak of energy loss can lie far higher. Over 8 eV ε₁ often grazes zero, so the plasmon can be many eV wide, and another zero could have counted. Its energy hasn't been tested against measurement.", "The remaining notes are on the crystal's structure and ground state.", "r²SCAN binds trivalent Yb too weakly, by about 0.6 eV for each Yb atom beyond its usual error, and divalent YbCl₂ by 0.4, in our tests against measurement. It also puts Yb's filled 4f levels too high, which narrows the gap of a compound of divalent Yb or closes it."], "caution": "The crystal's structure or ground state is in some doubt; see the notes after the results.", "structure": {"cell": {"a": 10.535, "b": 4.249, "c": 10.331, "beta": 117.07}, "sites": [["Yb", "4i", 0.0051, 0, 0.3294], ["Yb", "4i", 0.1877, 0, 0.1129], ["Ir", "4i", 0.2753, 0, 0.6598], ["Ge", "4i", 0.346, 0, 0.4442], ["Ge", "4i", 0.4822, 0, 0.1161]], "relaxed_in": "r²SCAN", "starting_structure": "a measured one from the Crystallography Open Database"}, "values": {"unscreened_plasma_energy_of_free_electrons_eV": 2.7, "least_unscreened_plasma_energy_over_polarisations_eV": 1.43, "polarisation_of_plasmon_and_onset": "in the direction in which the crystal conducts best", "lowest_plasmon_eV": 15.61, "interband_onset_eV": null, "reflectance_percent": {"450 nm": 43, "550 nm": 43, "633 nm": 49, "650 nm": 49}, "permittivity_at_633_nm": {"ε1": 1.3, "ε2": 16}, "interband_ε2": {"0.5 eV": 46, "0.75 eV": 35, "1 eV": 28, "1.25 eV": 21, "1.5 eV": 18, "2 eV": 15, "3 eV": 11, "5 eV": 7.9}, "colour_CIELAB": {"L*": 72, "a*": 4, "b*": 2, "C*": 4}, "sunlight_absorbed_by_an_opaque_piece_percent": 49, "daylight_through_a_10_nm_film_percent": 33, "width_of_hyperbolic_range_eV": 0.0, "absorption_of_a_small_sphere_in_water_um2_per_um3": {"400 to 700 nm": 17, "700 to 1350 nm": 6.4}, "mean_interband_ε2_from_800_to_2500_nm": 28}, "ground_state": {"method": "r²SCAN", "program": "dft", "energy_above_hull_meV_per_atom": 0, "magnetic_order": "ferromagnetic", "kind_of_order_is_decided_in_this_method": false}, "notes_on_the_results": {"notes": ["The free electrons' plasma energy is 2.70 eV (3.9 along b, 2.2 perpendicular to the bc plane and 1.4 along c). The plasmon is given for light polarised in the direction in which the crystal conducts best. That polarisation's ε₁ first rises through zero at 2.49 eV, but with an ε₂ of 9.3 that is too damped to count as a plasmon. The lowest zero that is sharp, or has little loss, is the plasmon at 15.61 eV.", "For light polarised in the direction in which the crystal conducts best, the ε₂ of the transitions between bands is already over 1 at 0.3 eV, the lowest energy that is looked at, so no onset is given. A clear window, in which it stays under 1 just above the plasmon, is looked for only where the plasmon lies under 5 eV.", "At 633 nm, by axis, ε is −3.0 + 13i along b, 2.5 + 17i at 24° from c and 4.4 + 16i at 51° from a. Depending on the polarisation, the reflectance runs from 43 to 52%, a contrast of 9 points.", "The absorption of a small sphere of it in water has no strong, clear peak between 0.5 and 5 eV, but rises to 52 μm² per μm³ by 5 eV. The sphere's plasmon needs ε₁ near −3.5 and a small ε₂.", "From 0.3 eV, the lowest energy that is looked at, to 2.49 eV, ε₁ is negative for one polarisation and positive for another, and that is the widest of several such stretches. But to count as hyperbolic it has to be larger in size than ε₂ in both, and no such range is 0.05 eV wide. Within that stretch it comes nearest at 0.90 eV, where ε is −23 + 37i along b and 17 + 27i at 6° from c.", "The remaining notes are on the crystal's structure and ground state.", "Its volume ends 5% larger than in the measured structure from which it began, which is beyond the usual error.", "The magnetic order is undecided, since the lowest states are too close to rank with confidence. DFT often gives a metal weak moments that the real one lacks, so this one's may not be real.", "Spin–orbit coupling takes the ground state's density of states at the Fermi level from 1.63 to 2.50 per eV per atom. So large a change may come from a sharp peak, and is then unreliable.", "Spin–orbit coupling takes the ground state's largest spin moment from 0.32 to 0.20 μB."]}, "run_times": {"this_property": ["r²SCAN single point with independent-particle optics, with its SCF unconverged (10 atoms, 480 k-points, 90 empty bands, spin-polarised): 6.9 min on 16 vCPUs (AMD EPYC).", "r²SCAN single point with independent-particle optics (10 atoms, 480 k-points, 90 empty bands, spin-polarised): 1.9 h on 16 vCPUs (AMD EPYC).", "Together these used 32 vCPU-hours."]}}